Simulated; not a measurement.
{"formula": "Mg3Al2Si3O12", "space_group": "Ia-3d", "property": "the gap in a hybrid whose share of exact exchange follows the crystal's screening", "method": {"name": "a dielectric-dependent hybrid, starting from the crystal as relaxed in r²SCAN", "program": "dft", "run_in": "DD-r²SCANH", "in_general": "DD-r²SCANH is r²SCAN with a share 1/ε∞ of exact exchange at every range. Elements beyond Ni bring spin–orbit coupling, except beside some lanthanides. Zero-point motion, narrowing wide gaps by up to 1 eV, is omitted. Allowing for both, over 39 solids (Riemelmoser et al., 2026, Nat. Commun. 17, 8323) its mean error was 0.1 eV for gaps under 4.5 eV and 0.4 above. HSE06 rivals it only below 2 eV. The DFT code gives the permittivity and the levels, and our own scripts find the band edges among them.", "caveats": ["This hybrid has no fitted number, but its authors chose r²SCAN as its base by agreement with measured band gaps, and this crystal may have been among those compared."]}, "notes": ["The DFT code calculated the crystal as relaxed in r²SCAN, with no atom moved, in the dielectric-dependent hybrid DD-r²SCANH, which here is r²SCAN with 34.3% exact exchange at every range.", "That share is the inverse of the electronic permittivity, which by perturbation theory in r²SCAN is 2.91."], "values": {"band_gap_by_DD-r²SCANH_in_eV": 9.2, "excess_of_the_least_direct_gap_over_the_band_gap_by_DD-r²SCANH_in_eV": 0.05, "electronic_permittivity_by_r²SCAN": 2.91}, "structure": {"cell": {"a": 11.449}, "sites": [["Mg", "24c", 0.125, 0, 0.25], ["Al", "16a", 0, 0, 0], ["Si", "24d", 0.375, 0, 0.25], ["O", "96h", 0.033, 0.5506, 0.3467]], "relaxed_in": "r²SCAN", "starting_structure": "a measured one from the Crystallography Open Database"}, "notes_on_the_results": {"notes": ["Band gap in DD-r²SCANH, without spin–orbit coupling: 9.20 eV, indirect, from H to Γ. The least direct gap is 9.25 eV, at Γ."]}, "run_times": {"this_calculation": ["r²SCAN DFPT permittivity and Born charges with their ground state (80 atoms, 3×3×3 k-mesh, 3×3×3 k-mesh for the density and further k-points of its own for the field's response): 39 s on 16 vCPUs (AMD EPYC).", "r²SCAN-based global hybrid single point with band energies (80 atoms, 2×2×2 k-mesh, bands at 1 k-point): 2.3 min on 32 vCPUs (Intel Xeon).", "Together these used 84 vCPU-minutes."]}}